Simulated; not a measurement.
{"formula": "CsIn3O5", "space_group": "Pnma", "property": "band gap", "method": {"name": "HSE06, without phonons or spin–orbit coupling, but for the values that name the coupling", "program": "dft", "known_error": "In our tests on 31 oxides and halides of Zn, Cd, Ga, In, Ge, Sn or Sb, HSE06's gap was nearly always narrower than the measured one, by 0.55 eV on average."}, "notes": ["HSE06's band edges were sought on its k-mesh, at points where the ground state's bands lie at or near their edges, and where its own levels pointed to a narrower gap. So a place that symmetry doesn't fix is usually taken from those bands, and is only rough.", "Coordinates of k are in the reciprocal axes of the conventional cell."], "structure": {"cell": {"a": 10.181, "b": 3.358, "c": 16.517}, "sites": [["Cs", "4c", 0.0345, 0.25, 0.121], ["In", "4c", 0.104, 0.25, 0.6652], ["In", "4c", 0.1861, 0.25, 0.3206], ["In", "4c", 0.3557, 0.25, 0.9903], ["O", "4c", 0.0251, 0.25, 0.4237], ["O", "4c", 0.2179, 0.25, 0.5578], ["O", "4c", 0.2283, 0.25, 0.8899], ["O", "4c", 0.3141, 0.25, 0.2205], ["O", "4c", 0.4266, 0.25, 0.7723]], "relaxed_in": "r²SCAN", "starting_structure": "a calculated one from the Materials Project"}, "values": {"band_gap_eV": 3.07, "gap_type": "indirect", "valence_top_at": "near k = (0, 0.43, 0)", "conduction_bottom_at": "Γ", "least_direct_gap_eV": 3.12, "least_direct_gap_at": "Γ", "band_gap_with_spin_orbit_eV": 3.07}, "ground_state": {"method": "r²SCAN", "program": "dft", "energy_above_hull_meV_per_atom": 0, "band_gap_eV": 2.15, "magnetic_order": "none"}, "notes_on_the_results": {"notes": ["Spin–orbit coupling doesn't change the gap in r²SCAN on this structure, and so is taken not to change HSE06's."]}, "run_times": {"this_property": ["HSE06 single point with band energies (36 atoms, 24 k-points, bands at 6 k-points): 40 s on 32 vCPUs (AMD EPYC).", "r²SCAN+SOC single point with band energies (36 atoms, 20 k-points, with a search for the band edges over many further k-points): 39 s on 16 vCPUs (AMD EPYC).", "Together these used 32 vCPU-minutes.", "Of these, the runs added for a study of the band edges with spin–orbit coupling (methods run: r²SCAN+SOC) used 10 vCPU-minutes.", "A calculation may also rest on runs that weren't added for it."]}}